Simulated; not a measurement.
{"conductor": "Os (hcp)", "space_group": "P6_3/mmc (194)", "shape": "a free-standing (0001) film", "atoms_in_the_bare_cut's_repeat": "Os8", "nominal_thickness_nm_at_r²SCAN's_lattice": 1.73, "series": ["The (0001) films of Os (hcp)", "Conductors' bare films of about 1.8 nm in thickness"], "about": "The ballistic conductance counts the channels that are open along the current, with the atoms at rest. It's the most that this perfect periodic structure could pass, with ideal contacts, and isn't a resistivity: a real line conducts far less once it's longer than a mean free path, and roughness can scatter its surface's states most.", "method": "Plane-wave PAW DFT in VASP, in r²SCAN, PBEsol, RPBE and PBEsol+SOC, at 450 eV, with the datasets Os, about 15 Å of vacuum and no dipole correction. The structure is r²SCAN's, and in PBEsol and RPBE it's scaled evenly to that method's own bulk volume, without being relaxed again. PBEsol+SOC adds spin–orbit coupling to PBEsol's converged potential, without further self-consistency. The self-consistent run, which gives the work function, has a Gaussian smearing of 0.06 eV, and k-points that span 60 Å or more. In its fixed potential we took the bands and their slopes at 1362 k-points in r²SCAN, on a mesh that is 3 times as fine near the Fermi level. Our own script then continued each level linearly across its cell of that mesh, found the chemical potential at 300 K, and averaged the number of open channels over the electrons' energies. The bulk's values are calculated likewise, along the same direction. The nominal thickness is that of a layer that holds the conductor's atoms at the bulk's mean volume for an atom. The excess energy is at 0 K, over as much of the bulk crystal as its atoms make. 1 fΩ m² is 10⁻¹⁵ Ω m², and one quantum is 77.5 µS.", "structure_found_by": "It's a flat cut through the crystal. It keeps r²SCAN's bulk lattice along its plane, in the shortest repeat. PBEsol relaxed all its atoms, both as cut and from a shaken start with no symmetry. The shaken one ended no lower, to within 5 meV, so r²SCAN then relaxed the other. Longer repeats and other packings weren't searched, so it needn't be the lowest form, and a real film might reconstruct or break up. r²SCAN's relaxation has 0.1 eV of smearing, and k-points that span 40 Å or more. With those it also tried a start with parallel moments and one with mixed signs. No moment of 0.1 μB stayed that lowers the cell by 3 meV, so the final runs start with no spin.", "tests": "Our sums gave free electrons' exact conductance within 1% in one, two and three dimensions, but they can miscount at a node or a small gap, usually upwards, unless the mesh there is very fine. Several metals' bulk conductances are within about 1% of those that a second code, our DFT code, gave by another method, and CoSi's and CuAl2's within 3%. A finer mesh moved most tested bulks' by at most about 1%. In seven films, of Cu, Ru, Mo, NiAl, MoP, CoSi and NbAs, a cutoff of 600 eV, 5 Å more vacuum, denser k-points or a finer mesh for the bands moved r²SCAN's conductance by at most 1.1%, its excess energy by 0.4% and its work function by 0.03 eV (0.7%). ", "lab_check": "The conductance hasn't been checked against measurements. The work functions missed our check, on 24 clean faces of ten elements, in films of 1.5 nm or more, against Derry, Kern and Worth's recommended values (as arXiv:1902.07811 quotes them). On average r²SCAN's were 0.28 eV (5.9%) off, PBEsol's 0.20 eV (4.2%) and RPBE's 0.41 eV (8.7%), mostly too low, where our mark was 5%. Their changes between faces were 38 to 43% off, against a mark of 35%, though about 89% had the right sign.", "results": {"r²SCAN": {"ballistic_conductance_along": {"[11-20]": {"in_quanta_of_2e2_over_h_per_nm_of_width": 29.7, "per_area_of_the_cross_section_per_fOhm_m2": 1.33, "the_bulk's_per_fOhm_m2": 1.17, "over_the_bulk's": 1.13, "quanta_with_the_chemical_potential_shifted_by_eV": {"-0.2": 27.9, "-0.1": 28.8, "+0.1": 30.2, "+0.2": 30.6}, "conductivity_over_the_bulk's_if_all_states_had_one_lifetime": 1.02}, "[1-100]": {"in_quanta_of_2e2_over_h_per_nm_of_width": 29.5, "per_area_of_the_cross_section_per_fOhm_m2": 1.32, "the_bulk's_per_fOhm_m2": 1.12, "over_the_bulk's": 1.18, "quanta_with_the_chemical_potential_shifted_by_eV": {"-0.2": 27.9, "-0.1": 28.8, "+0.1": 29.8, "+0.2": 29.9}, "conductivity_over_the_bulk's_if_all_states_had_one_lifetime": 1.02}}, "density_of_states_at_the_chemical_potential_per_eV_and_atom_of_the_conductor": 0.747, "the_bulk's_density_of_states": 0.577, "work_function_eV": 5.35, "excess_energy_eV_per_atom": 0.325, "excess_energy_per_nominal_surface_J_m2": 3.2}, "PBEsol": {"lengths_scaled_by": 0.9967, "ballistic_conductance_along": {"[11-20]": {"in_quanta_of_2e2_over_h_per_nm_of_width": 30.0, "per_area_of_the_cross_section_per_fOhm_m2": 1.35, "the_bulk's_per_fOhm_m2": 1.19, "over_the_bulk's": 1.14, "quanta_with_the_chemical_potential_shifted_by_eV": {"-0.2": 27.9, "-0.1": 29.2, "+0.1": 30.6, "+0.2": 31.0}, "conductivity_over_the_bulk's_if_all_states_had_one_lifetime": 1.02}, "[1-100]": {"in_quanta_of_2e2_over_h_per_nm_of_width": 29.8, "per_area_of_the_cross_section_per_fOhm_m2": 1.34, "the_bulk's_per_fOhm_m2": 1.14, "over_the_bulk's": 1.18, "quanta_with_the_chemical_potential_shifted_by_eV": {"-0.2": 27.9, "-0.1": 29.1, "+0.1": 30.1, "+0.2": 30.3}, "conductivity_over_the_bulk's_if_all_states_had_one_lifetime": 1.02}}, "density_of_states_at_the_chemical_potential_per_eV_and_atom_of_the_conductor": 0.783, "the_bulk's_density_of_states": 0.59, "work_function_eV": 5.42, "excess_energy_eV_per_atom": 0.342, "excess_energy_per_nominal_surface_J_m2": 3.39}, "RPBE": {"lengths_scaled_by": 1.0085, "ballistic_conductance_along": {"[11-20]": {"in_quanta_of_2e2_over_h_per_nm_of_width": 29.8, "per_area_of_the_cross_section_per_fOhm_m2": 1.32, "the_bulk's_per_fOhm_m2": 1.17, "over_the_bulk's": 1.13, "quanta_with_the_chemical_potential_shifted_by_eV": {"-0.2": 27.4, "-0.1": 28.8, "+0.1": 30.3, "+0.2": 30.8}, "conductivity_over_the_bulk's_if_all_states_had_one_lifetime": 1.01}, "[1-100]": {"in_quanta_of_2e2_over_h_per_nm_of_width": 29.5, "per_area_of_the_cross_section_per_fOhm_m2": 1.31, "the_bulk's_per_fOhm_m2": 1.12, "over_the_bulk's": 1.17, "quanta_with_the_chemical_potential_shifted_by_eV": {"-0.2": 27.5, "-0.1": 28.7, "+0.1": 29.8, "+0.2": 30.0}, "conductivity_over_the_bulk's_if_all_states_had_one_lifetime": 1.01}}, "density_of_states_at_the_chemical_potential_per_eV_and_atom_of_the_conductor": 0.829, "the_bulk's_density_of_states": 0.629, "work_function_eV": 5.13, "excess_energy_eV_per_atom": 0.287, "excess_energy_per_nominal_surface_J_m2": 2.78}, "PBEsol+SOC": {"lengths_scaled_by": 0.9967, "ballistic_conductance_along": {"[11-20]": {"in_quanta_of_2e2_over_h_per_nm_of_width": 28.6, "per_area_of_the_cross_section_per_fOhm_m2": 1.29, "the_bulk's_per_fOhm_m2": 1.13, "over_the_bulk's": 1.14, "quanta_with_the_chemical_potential_shifted_by_eV": {"-0.2": 26.0, "-0.1": 28.3, "+0.1": 29.6, "+0.2": 29.9}, "conductivity_over_the_bulk's_if_all_states_had_one_lifetime": 1.02}, "[1-100]": {"in_quanta_of_2e2_over_h_per_nm_of_width": 28.5, "per_area_of_the_cross_section_per_fOhm_m2": 1.28, "the_bulk's_per_fOhm_m2": 1.09, "over_the_bulk's": 1.17, "quanta_with_the_chemical_potential_shifted_by_eV": {"-0.2": 26.2, "-0.1": 28.3, "+0.1": 29.3, "+0.2": 29.4}, "conductivity_over_the_bulk's_if_all_states_had_one_lifetime": 1.02}}, "density_of_states_at_the_chemical_potential_per_eV_and_atom_of_the_conductor": 0.774, "the_bulk's_density_of_states": 0.603}}, "agreement_on_the_conductance_per_area": {"[11-20]": {"range_across_methods_as_percent_of_their_mean": 5, "it_is": "above the bulk's in every method"}, "[1-100]": {"range_across_methods_as_percent_of_their_mean": 4, "it_is": "above the bulk's in every method"}}, "inside_the_film": {"about": "In r²SCAN. The shares of the conductance along [11-20] weigh each state by its projections on the atoms' spheres, which favour d orbitals.", "layers": 8, "spacings_of_the_top_layers_in_the_bulk_and_here_A": [[2.16, 2.081], [2.16, 2.163], [2.16, 2.173]], "percent_of_the_conductance_by_layer_from_the_top": [["Os", 17.1], ["Os", 10.5], ["Os", 10.8], ["Os", 11.5], ["Os", 11.5], ["Os", 10.8], ["Os", 10.5], ["Os", 17.1]]}, "structure_in_r²SCAN": {"repeat_A": [[2.7405, 0.0, 0.0], [1.3703, 2.3734, 0.0]], "currents'_directions": {"[11-20]": [1.0, 0.0, 0.0], "[1-100]": [0.0, -1.0, 0.0]}, "atoms_A": [["Os", 2.741, 1.582, 7.559], ["Os", 1.37, 0.791, 9.639], ["Os", 2.741, 1.582, 11.802], ["Os", 1.37, 0.791, 13.975], ["Os", 2.741, 1.582, 16.125], ["Os", 1.37, 0.791, 18.298], ["Os", 2.741, 1.582, 20.461], ["Os", 1.37, 0.791, 22.541]]}, "run_times": ["r²SCAN relaxation of a bulk crystal, in VASP, 2 runs (2 atoms): 18 to 80 s each on 16 vCPUs (AMD EPYC, Intel Xeon).", "r²SCAN bands of a bulk crystal, in VASP (2 atoms): 145 s on 16 vCPUs (AMD EPYC).", "PBEsol relaxation of a bulk crystal, in VASP, 2 runs (2 atoms): 9 to 31 s each on 16 vCPUs (AMD EPYC, Intel Xeon).", "PBEsol bands of a bulk crystal, in VASP (2 atoms): 44 s on 16 vCPUs (Intel Xeon).", "RPBE relaxation of a bulk crystal, in VASP, 2 runs (2 atoms): 13 to 30 s each on 16 vCPUs (AMD EPYC, Intel Xeon).", "RPBE bands of a bulk crystal, in VASP (2 atoms): 77 s on 16 vCPUs (AMD EPYC).", "PBEsol bands with spin–orbit coupling of a bulk crystal, in VASP (2 atoms): 180 s on 16 vCPUs (Intel Xeon).", "PBEsol relaxation of a film, in VASP, 2 runs (8 atoms): 126 to 331 s each on 16 vCPUs (Intel Xeon).", "r²SCAN relaxation of a film, in VASP (8 atoms): 185 s on 16 vCPUs (Intel Xeon).", "r²SCAN single point of a film, in VASP, 2 runs (8 atoms): 411 to 477 s each on 16 vCPUs (AMD EPYC).", "r²SCAN bands of a film, in VASP (8 atoms): 2,478 s on 16 vCPUs (AMD EPYC).", "r²SCAN single point of a bulk crystal, in VASP (2 atoms): 44 s on 16 vCPUs (Intel Xeon).", "PBEsol bands of a film, in VASP (8 atoms): 1,242 s on 16 vCPUs (AMD EPYC).", "PBEsol single point of a bulk crystal, in VASP (2 atoms): 14 s on 16 vCPUs (Intel Xeon).", "RPBE bands of a film, in VASP (8 atoms): 595 s on 16 vCPUs (AMD EPYC).", "RPBE single point of a bulk crystal, in VASP (2 atoms): 15 s on 16 vCPUs (AMD EPYC).", "PBEsol bands with spin–orbit coupling of a film, in VASP (8 atoms): 3,065 s on 16 vCPUs (AMD EPYC)."]}